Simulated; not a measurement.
{"formula": "Mg3CrN4", "space_group": "Pmn2_1", "property": "Seebeck coefficient against doping and temperature", "of": {"carriers": "electrons"}, "method": {"name": "Boltzmann equation at a constant relaxation time, on HSE06's bands with spin–orbit coupling, as our own script fitted them to its levels and r²SCAN's", "program": "The DFT code and BoltzTraP2 26.3.1", "known_error": "In our only tests with gaps over 1 eV in r²SCAN, on three oxides and TiCoSb, whose gaps reach 2.2 eV, it fell short of all 14 measured coefficients, typically by a third."}, "notes": ["BoltzTraP2 interpolated the bands from 176 k-points that symmetry leaves distinct, and misses further points near the edges by about 1 meV.", "Each mass is that of one parabolic band with as many electrons and the same conductivity or Seebeck coefficient.", "The values without an axis are for grains of all orientations side by side.", "While one sign of carrier conducts, the coefficient depends on how the relaxation time changes with energy, and not on its length. The second set of values has scattering in proportion to the density of states, which in doped crystals missed measurements by more, nearly always falling short, and sometimes had the wrong sign.", "Doping only moves the Fermi level in the static crystal's bands, which is crude at 10²¹ per cm³. Phonon drag and polarons are left out, and whether the crystal can be so doped or so heated isn't calculated.", "The remaining notes are on the crystal's structure and ground state.", "The gap in r²SCAN is typically 20 to 30% too narrow, by our tests."], "caution": "Some of these results are doubtful; see the notes after them.", "structure": {"cell": {"a": 6.556, "b": 5.678, "c": 5.147}, "sites": [["Mg", "2a", 0, 0.1525, 0], ["Mg", "4b", 0.247, 0.3282, 0.4983], ["Cr", "2a", 0, 0.8259, 0.4885], ["N", "2a", 0, 0.1176, 0.5916], ["N", "2a", 0, 0.8214, 0.1561], ["N", "4b", 0.2215, 0.6821, 0.5934]], "relaxed_in": "r²SCAN", "starting_structure": "a calculated one from the Alexandria database"}, "values": {"net_doping_per_cm3": [1e+18, 1e+19, 1e+20, 1e+21], "seebeck_coefficient_microvolt_per_K": {"300 K": [-720, -522, -326, -143], "600 K": [-792, -594, -396, -200], "900 K": [-824, -626, -427, -229]}, "seebeck_coefficient_with_scattering_by_density_of_states_microvolt_per_K": {"300 K": [-655, -457, -265, -108], "600 K": [-750, -552, -354, -165], "900 K": [-793, -595, -397, -202]}, "seebeck_coefficient_by_axis_microvolt_per_K": {"a": {"300 K": [-713, -514, -318, -134], "600 K": [-775, -577, -378, -180], "900 K": [-802, -604, -405, -206]}, "b": {"300 K": [-689, -491, -297, -135], "600 K": [-813, -615, -418, -235], "900 K": [-864, -666, -468, -273]}, "c": {"300 K": [-734, -536, -340, -153], "600 K": [-803, -605, -407, -210], "900 K": [-833, -634, -436, -237]}}, "conductivity_over_relaxation_time_1e18_per_ohm_m_s": {"300 K": [0.0092, 0.092, 0.91, 8.6], "600 K": [0.0077, 0.077, 0.76, 7.3], "900 K": [0.0063, 0.063, 0.63, 6.0]}, "conductivity_over_relaxation_time_by_axis_1e18_per_ohm_m_s": {"a": {"300 K": [0.013, 0.13, 1.3, 12], "600 K": [0.0099, 0.099, 0.98, 9.0], "900 K": [0.0074, 0.074, 0.74, 6.8]}, "b": {"300 K": [0.0025, 0.025, 0.24, 1.9], "600 K": [0.002, 0.02, 0.2, 1.9], "900 K": [0.0019, 0.019, 0.19, 1.9]}, "c": {"300 K": [0.012, 0.12, 1.2, 12], "600 K": [0.011, 0.11, 1.1, 11], "900 K": [0.0096, 0.096, 0.95, 9.2]}}, "fermi_level_above_the_conduction_band_bottom_eV": {"300 K": [-0.15, -0.09, -0.03, 0.05], "600 K": [-0.36, -0.24, -0.12, 0.01], "900 K": [-0.59, -0.41, -0.23, -0.04]}, "conductivity_mass_in_electron_masses": {"300 K": [3.1, 3.1, 3.1, 3.3], "600 K": [3.7, 3.7, 3.7, 3.9], "900 K": [4.5, 4.5, 4.5, 4.7]}, "seebeck_mass_in_electron_masses": {"300 K": [5.8, 5.8, 5.8, 5.7], "600 K": [5.0, 5.0, 5.0, 4.8], "900 K": [4.3, 4.3, 4.3, 4.1]}, "highest_power_factor_over_relaxation_time_1e10_W_per_m_K2_s": {"300 K": 18, "600 K": 29, "900 K": 31}, "doping_at_that_power_factor_per_cm3": {"300 K": 8e+20, "600 K": 1e+21, "900 K": 1e+21}, "seebeck_coefficient_at_that_power_factor_microvolt_per_K": {"300 K": -157, "600 K": -200, "900 K": -229}, "gap_of_these_bands_eV": 2.91}, "ground_state": {"method": "r²SCAN", "program": "dft", "energy_above_hull_meV_per_atom": 0, "magnetic_order": "none"}, "notes_on_the_results": {"notes": ["The bands are r²SCAN's, corrected by a fit to HSE06's own levels at 40 k-points. Near the edges the fit misses a point that is left out of it by about 3 meV, on average.", "The bands have a gap of 2.91 eV, against a gap of 2.03 eV in r²SCAN with spin–orbit coupling.", "Within 0.3 eV of their bottom, the conduction bands have minima at the zone-boundary point k = (0.5, 0.5, 0.5) (one valley, shared by 2 bands). Here k is in the reciprocal axes of the conventional cell. Valleys with a barrier of under 15 meV between them count as one.", "The highest power factor is sought among the dopings of 10¹⁷ to 10²¹ per cm³ that give the coefficient the carriers' own sign, and leave the Fermi level within 0.5 eV of the gap. At 600 and 900 K it is still rising at one of those limits."]}, "run_times": {"this_property": ["r²SCAN+SOC single point with band energies, 6 runs (16 atoms, 48 k-points): from 11 s (bands at 7 k-points) to 69 s (bands at 69 k-points) on 16 vCPUs, summing to 2.5 min.", "Gaussian-process model of a hybrid's correction to the bands, 3 runs: 2 to 4 s each on 4 vCPUs (AMD EPYC), summing to 8 s.", "HSE06+SOC single point with band energies, 2 runs (16 atoms, 24 k-points, light settings): 2.1 min (bands at 12 k-points) and 2.8 min (bands at 18 k-points) on 16 vCPUs.", "BoltzTraP2, band interpolation and Boltzmann transport (16 atoms, 22 bands, 176 irreducible k-points): 13 s on 4 vCPUs (AMD EPYC).", "BoltzTraP2, band interpolation and search for valleys (16 atoms, 22 bands, 176 irreducible k-points): 5 s on 4 vCPUs (AMD EPYC).", "Together these used 2.0 vCPU-hours."]}}